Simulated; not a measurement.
{"formula": "TaPNCl7", "space_group": "P2_1/c", "property": "refractive index and optical absorption", "method": {"name": "r²SCAN+rVV10 by independent particles, moved to HSE06's gap, without excitons, local fields, phonons or spin–orbit coupling", "program": "dft", "known_error": "In our tests on three crystals of molecules or rare-gas atoms the refractive index was 6 to 9% too high, partly because their relaxed cells are denser than the measured ones."}, "notes": ["The onsets rest on HSE06's gap, which is too narrow in such crystals, and leave out excitons, which lower a real edge and so take back much of that error, or reverse it. In our two tests, that gap lay 0.3 and 0.4 eV above the measured edge of absorption.", "Coordinates of k are in the reciprocal axes of the conventional cell.", "The remaining notes are on the crystal's structure and ground state.", "In a crystal of molecules, the gap in r²SCAN+rVV10 was typically 35 to 45% narrower than by G₀W₀ in our tests."], "values": {"refractive_index_at_long_wavelengths": 1.89, "electronic_permittivity": 3.59, "refractive_index_at_589_nm": 1.95, "refractive_index_at_589_nm_by_polarisation": {"at 38° from c": 1.93, "at 52° from a": 1.96, "along b": 1.96}, "birefringence_at_long_wavelengths": 0.022, "birefringence_at_589_nm": 0.027, "abbe_number": 22, "onset_of_direct_absorption_at_1_per_μm_eV": 4.45, "onset_above_band_gap_eV": 0.03, "onset_of_direct_absorption_at_10_per_μm_eV": 4.67, "direct_absorption_at_589_nm_per_μm": 0, "efficiency_of_an_ideal_solar_cell_0.5_μm_thick_by_direct_absorption_percent": 0.0}, "structure": {"cell": {"a": 6.381, "b": 11.02, "c": 14.763, "beta": 103.84}, "sites": [["Ta", "4e", 0.0136, 0.0853, 0.1217], ["P", "4e", 0.374, 0.0727, 0.3231], ["N", "4e", 0.2262, 0.1161, 0.2297], ["Cl", "4e", 0.0705, 0.1071, 0.83], ["Cl", "4e", 0.0771, 0.2568, 0.0386], ["Cl", "4e", 0.2095, 0.0003, 0.4085], ["Cl", "4e", 0.2593, 0.5207, 0.5405], ["Cl", "4e", 0.2849, 0.6742, 0.3439], ["Cl", "4e", 0.4186, 0.0544, 0.6928], ["Cl", "4e", 0.4503, 0.705, 0.1066]], "relaxed_in": "r²SCAN+rVV10", "starting_structure": "a calculated one from the Materials Project"}, "ground_state": {"method": "r²SCAN+rVV10", "program": "dft", "energy_above_hull_meV_per_atom": 43, "magnetic_order": "none"}, "notes_on_the_results": {"notes": ["Every transition is moved up by 0.89 eV, which makes the least direct gap 4.43 eV, as in HSE06. That is also its band gap, to within 0.02 eV.", "The transition across r²SCAN+rVV10's least direct gap, at the zone-boundary point k = (0.5, 0, 0), is forbidden or nearly so: its Kane energy 2|p|²/m is under 0.01 eV. The first transition at that point whose mean Kane energy is 1 eV or more lies 0.40 eV higher.", "The polarisations' onsets lie close together: their spread, from where one reaches 1 per μm to where all do, is 0.07 eV.", "Up to 11 eV, the mean ε₂, smoothed by 0.1 eV, has peaks of 5.9 at 5.3 eV, 3.5 at 9.3 eV and 3.5 at 10.5 eV.", "Spin–orbit coupling, which is left out, narrows the band gap by 0.07 eV, but hardly changes the least direct one."]}, "run_times": {"this_property": ["HSE06 single point with band energies (40 atoms, 6 k-points, bands at 7 k-points): 73 s on 32 vCPUs (Intel Xeon).", "r²SCAN+rVV10 single point with independent-particle optics (40 atoms, 20 k-points, 346 bands, k·p interpolation between the k-points): 41 s on 16 vCPUs (AMD EPYC).", "r²SCAN+rVV10 single point with independent-particle optics (40 atoms, 20 k-points, 1 k-point for the optics, 111 empty bands): 70 s on 16 vCPUs (Intel Xeon).", "Together these used 69 vCPU-minutes."]}}